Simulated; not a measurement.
{"formula": "BaSiO3", "space_group": "R-3m", "property": "point defect", "of": {"defect": "O vacancy", "site": ["O", "18h", 0.1413, 0.8587, 0.5583]}, "method": {"name": "HSE06 supercell at one k-point, with the atoms held where r²SCAN left them after a search in PBEsol, and corrected for its size", "program": "VASP 6.6.1, with our DFT code for the band gap and the permittivities, and pydefect 0.10.1 for the correction", "known_error": "Seven anion vacancies' levels were 0.5 eV from measured ones on average."}, "notes": ["The remaining notes are on the crystal's structure and ground state.", "A real form can lie above another if it is made at high pressure or temperature. DFT can also misrank two forms, as r²SCAN puts rutile above anatase, and hcp Co above bcc.", "The gap in r²SCAN is typically 20 to 30% too narrow, by our tests."], "caution": "Some of these results are doubtful; see the notes after them.", "values": {"host_band_gap_eV": 5.31, "stable_charges": [2, 0], "further_charges_may_be_stable": true, "transition_levels": [{"charges": "+2/0", "above_valence_band_eV": 3.73, "below_conduction_band_eV": 1.58}]}, "structure": {"cell": {"a": 5.552, "c": 19.967}, "sites": [["Ba", "3a", 0, 0, 0], ["Ba", "6c", 0, 0, 0.2135], ["Si", "3b", 0, 0, 0.5], ["Si", "6c", 0, 0, 0.3806], ["O", "9e", 0.5, 0, 0], ["O", "18h", 0.1413, 0.8587, 0.5583]], "relaxed_in": "r²SCAN", "starting_structure": "a calculated one from the Materials Project"}, "ground_state": {"method": "r²SCAN", "program": "our DFT code", "energy_above_hull_meV_per_atom": 256, "magnetic_order": "none"}, "notes_on_the_results": {"notes": ["Charges from +2 to 0 were calculated, in a supercell of 90 atoms whose images lie 10.8 Å apart. There, at one mean-value k-point, away from Γ, VASP relaxed seven defect structures with PBEsol, and then, with r²SCAN, the best at each charge that the defect held. A relaxation stops, often at its first step in the second functional, once it is predicted to gain under 4 meV more in the first or 8 meV in the second, and that gain is counted. One that runs out of steps may have up to 50 meV left. The size correction (after Kumagai and Oba) uses a static permittivity of 17 to 27 by axis. Of two sites it is on the one that is lowest at a charge of +2, by 0.99 eV in PBEsol. Its other charges were started only there, and on another site its levels may differ.", "VASP then ran HSE06 on three of the defect's structures and on the perfect cell, with the atoms held. Those are the states that were stable in r²SCAN or might become so, and the hybrid hasn't tested any other charge. The valence-band top is the perfect cell's highest level, moved by r²SCAN's step from its k-point to the true top, and the gap of 5.3 eV is HSE06's by our DFT code.", "As the Fermi level rises through the gap, the defect's charge goes from +2 to 0. (+2/0) lies 3.73 eV above the valence-band top and 1.58 eV below the conduction-band bottom. It takes more than one electron at once, but there the charge +1 lies 0.01 eV higher, so near that a negative U isn't shown. No negative state was found to be stable in the gap.", "Counting from the valence-band top, the study from r²SCAN's energies, in the same gap, has (+2/+1) at 3.66 eV; (+1/0) at 3.74 eV.", "At a charge of +2, its 2 nearest Si (at first 1.79 to 1.83 Å away) move about 0.2 Å outwards. At a charge of 0, its 2 nearest Si (at first 1.79 to 1.83 Å away) move about 0.05 Å inwards.", "No run was made at a negative charge, since the search stops where PBEsol shows no level of the defect's own for more electrons, so such a state isn't ruled out.", "HSE06 often makes so wide a gap too narrow, by a few tenths of an eV or, in the widest, by over 2 eV, so levels may lie further from one edge or both than is given, and one just inside the true gap may be missed.", "The remaining notes are on the crystal's structure and ground state.", "The crystal lies 256 meV per atom above another structure of this formula, one from the Materials Project in space group C2/c."]}, "run_times": {"this_property": ["Our DFT code, r²SCAN single point (15 atoms, 4×4×4 k-mesh): 9 s on 4 vCPUs (AMD EPYC).", "Our DFT code, HSE06 single point with band energies (15 atoms, 36 k-points, bands at 1 k-point): 25 s on 16 vCPUs (AMD EPYC).", "Our DFT code, r²SCAN single point with band energies (15 atoms, 128 k-points, bands at 4 k-points): 8 s on 4 vCPUs (AMD EPYC).", "Our DFT code, r²SCAN DFPT Γ-point phonons, permittivity and Born charges with their ground state (15 atoms, 4×4×4 k-mesh, further k-points of its own for the field's response): 27 s on 16 vCPUs (AMD EPYC).", "pydefect, finite-size charge corrections, 9 runs: 2 to 3 s each on 4 vCPUs (AMD EPYC), summing to 24 s.", "Its runs, timed or not, include those on the perfect crystal, and the semilocal search for the defect's structures."]}}